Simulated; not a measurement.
{"formula": "CaTiF5", "space_group": "C2/c", "property": "band gap", "method": {"name": "HSE06, without phonons or spin–orbit coupling", "program": "dft", "known_error": "In our tests on 44 magnetic insulators of 3d metals, HSE06 missed the measured gap, mostly an edge of absorption, by 0.7 eV on average, and was usually too wide."}, "notes": ["Excitations within a partly filled d shell can absorb light far below this gap.", "Coordinates of k are in the reciprocal axes of the conventional cell.", "The remaining notes are on the crystal's structure and ground state.", "r²SCAN+U can choose the wrong magnetic order, or give one to a crystal that really has none.", "A U can give moments to a compound with one d electron that really has none, as it does the metal SrVO₃, and VO₂, whose ions really pair."], "caution": "The crystal's structure or ground state is in some doubt; see the notes after the results.", "structure": {"cell": {"a": 9.09, "b": 6.614, "c": 7.679, "beta": 114.9}, "sites": [["Ca", "4e", 0, 0.4579, 0.25], ["Ti", "4a", 0, 0, 0], ["F", "4e", 0, 0.0966, 0.25], ["F", "8f", 0.0115, 0.3013, 0.9688], ["F", "8f", 0.2295, 0.0211, 0.6192]], "relaxed_in": "r²SCAN+U (U = 1.4 eV on Ti)", "starting_structure": "a measured one from the Crystallography Open Database"}, "values": {"band_gap_eV": 3.33, "gap_type": "direct", "valence_top_at": "zone-boundary point k = (1, 0, 0)", "conduction_bottom_at": "zone-boundary point k = (1, 0, 0)", "least_direct_gap_eV": 3.33, "sizes_of_the_largest_moments_within_atomic_spheres_μB": {"Ti": 0.7}}, "ground_state": {"method": "r²SCAN+U", "program": "dft", "energy_above_hull_meV_per_atom": 0, "band_gap_eV": 2.07, "magnetic_order": "ferromagnetic", "kind_of_order_is_decided_in_this_method": false}, "notes_on_the_results": {"notes": ["Both edges belong to the majority spin.", "The remaining notes are on the crystal's structure and ground state.", "The magnetic order is undecided, since the lowest states are too close to rank with confidence."]}, "run_times": {"this_property": ["HSE06 single point with band energies (14 atoms, 45 k-points, bands at 1 k-point, spin-polarised): 87 s on 16 vCPUs (AMD EPYC)."]}}